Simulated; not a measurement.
{"formula": "RbNaSb2O4", "space_group": "C2", "property": "spin–orbit splittings at the band edges", "method": {"name": "r²SCAN with spin–orbit coupling", "program": "dft", "known_error": "In our tests on 11 semiconductors with no atom heavier than tellurium, r²SCAN's split-off energies were typically 5% under the measured ones (in Carrier and Wei, arXiv:cond-mat/0403409), while its gaps are usually too narrow, and its spin splittings have had only one test against measurement (Sakano et al., arXiv:1205.3005)."}, "notes": ["The bands, and so the gap, were made self-consistent with spin–orbit coupling, with no atom moved.", "Coordinates of k are in the reciprocal axes of the conventional cell.", "The remaining notes are on the crystal's structure and ground state.", "The gap in r²SCAN is typically 20 to 30% too narrow, by our tests."], "structure": {"cell": {"a": 7.524, "b": 9.846, "c": 5.51, "beta": 127.08}, "sites": [["Rb", "2a", 0, 0, 0], ["Na", "2b", 0, 0.2334, 0.5], ["Sb", "2a", 0, 0.5884, 0], ["Sb", "2b", 0, 0.759, 0.5], ["O", "4c", 0.1995, 0.6394, 0.4759], ["O", "4c", 0.1994, 0.713, 0.984]], "relaxed_in": "r²SCAN", "starting_structure": "a calculated one from the Open Quantum Materials Database"}, "values": {"r²SCAN_gap_without_the_coupling_eV": 2.65, "r²SCAN_gap_with_the_coupling_eV": 2.64, "valence_top_at": "near k = (0.01, 0.32, 0)", "conduction_bottom_at": "near k = (0.2, 0.99, 0.04)", "valence_spin_splitting_meV": 0, "conduction_spin_splitting_meV": 10}, "ground_state": {"method": "r²SCAN", "program": "dft", "energy_above_hull_meV_per_atom": 29, "magnetic_order": "none"}, "notes_on_the_results": {"notes": ["Without the coupling, neither edge is a threefold level that lies clear of the other bands, so no split-off energy is given.", "Spins at the valence edge: the band's two branches lie within 1 meV of each other. The edge is a valley away from the k-points at which time reversal makes them meet, so it has no linear coefficient.", "Spins at the conduction edge: the band's two branches lie 10 meV apart, with their spins roughly along [0 0 1]. The edge is a valley away from the k-points at which time reversal makes them meet, so it has no linear coefficient. Of such points the band comes nearest to the edge at the zone-boundary point k = (0, 1, 0), 127 meV higher, near which its branches part by 2αk, with α of 0.06 eV Å roughly along [1 0 2] and next to nothing across it."]}, "run_times": {"this_property": ["r²SCAN+SOC single point with band energies (8 atoms, 60 k-points, with a search for the band edges over many further k-points): 33 s on 16 vCPUs (Intel Xeon)."]}}